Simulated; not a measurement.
{"formula": "Sr3CaHf4O12", "space_group": "Pm", "property": "electric field gradients and quadrupole couplings", "method": {"name": "r²SCAN", "program": "dft", "known_error": "In our tests on 74 crystals, 83 quadrupole couplings of various elements lay typically 10% from the measured ones, and within 25% four times in five, though small ones can be far off."}, "notes": ["The gradients are for atoms at rest. Vzz is the tensor's principal value of largest size. A coupling is the size of eQVzz/h, for the isotope's tabulated quadrupole moment Q (Stone, IAEA, INDC(NDS)-0833, 2021). A site's number counts its element's sites in the structure's order.", "Spin–orbit coupling is left out, which can move the gradients at and beside Hf. In our tests it moved some heavy elements' by next to nothing, and Bi's in Bi₂Se₃ by over half.", "The remaining notes are on the crystal's structure and ground state.", "The gap in r²SCAN is typically 20 to 30% too narrow, by our tests."], "caution": "Some of these results are doubtful; see the notes after them.", "values": {"sites": {"Sr1": {"Vzz_1e21_V_per_m2": -6.04, "asymmetry": 0.49, "isotope": "87Sr", "quadrupole_coupling_size_MHz": 44.5, "highest_NQR_line_MHz": 7.28}, "Sr2": {"Vzz_1e21_V_per_m2": -3.3, "asymmetry": 0.75, "isotope": "87Sr", "quadrupole_coupling_size_MHz": 24.3, "highest_NQR_line_MHz": 3.87}, "Sr3": {"Vzz_1e21_V_per_m2": -3.77, "asymmetry": 0.71, "isotope": "87Sr", "quadrupole_coupling_size_MHz": 27.8, "highest_NQR_line_MHz": 4.44}, "Ca": {"Vzz_1e21_V_per_m2": -2.69, "asymmetry": 0.02, "isotope": "43Ca", "quadrupole_coupling_size_MHz": 2.65, "highest_NQR_line_MHz": 0.568}, "Hf1": {"Vzz_1e21_V_per_m2": 3.03, "asymmetry": 0.96, "isotope": "177Hf", "quadrupole_coupling_size_MHz": 247, "highest_NQR_line_MHz": 47.6}, "Hf2": {"Vzz_1e21_V_per_m2": -4.13, "asymmetry": 0.55, "isotope": "177Hf", "quadrupole_coupling_size_MHz": 337, "highest_NQR_line_MHz": 69.9}, "O1": {"Vzz_1e21_V_per_m2": -0.56, "asymmetry": 0.69, "Vzz_axis": "at 79° to its shortest bond (to Hf)", "isotope": "17O", "quadrupole_coupling_size_MHz": 0.346, "highest_NQR_line_MHz": 0.096}, "O2": {"Vzz_1e21_V_per_m2": -0.52, "asymmetry": 0.71, "Vzz_axis": "along a", "isotope": "17O", "quadrupole_coupling_size_MHz": 0.322, "highest_NQR_line_MHz": 0.089}, "O3": {"Vzz_1e21_V_per_m2": -0.67, "asymmetry": 0.99, "isotope": "17O", "quadrupole_coupling_size_MHz": 0.416, "highest_NQR_line_MHz": 0.11}, "O4": {"Vzz_1e21_V_per_m2": 0.37, "asymmetry": 0.55, "Vzz_axis": "along c", "isotope": "17O", "quadrupole_coupling_size_MHz": 0.231, "highest_NQR_line_MHz": 0.066}, "O5": {"Vzz_1e21_V_per_m2": -0.88, "asymmetry": 0.98, "isotope": "17O", "quadrupole_coupling_size_MHz": 0.546, "highest_NQR_line_MHz": 0.145}, "O6": {"Vzz_1e21_V_per_m2": 1.19, "asymmetry": 0.69, "Vzz_axis": "at 78° to its shortest bond (to Hf)", "isotope": "17O", "quadrupole_coupling_size_MHz": 0.735, "highest_NQR_line_MHz": 0.205}, "O7": {"Vzz_1e21_V_per_m2": 1.01, "asymmetry": 0.37, "Vzz_axis": "at 85° to its shortest bond (to Hf)", "isotope": "17O", "quadrupole_coupling_size_MHz": 0.628, "highest_NQR_line_MHz": 0.184}, "O8": {"Vzz_1e21_V_per_m2": 0.56, "asymmetry": 0.3, "Vzz_axis": "at 72° to its shortest bond (to Hf)", "isotope": "17O", "quadrupole_coupling_size_MHz": 0.346, "highest_NQR_line_MHz": 0.102}}}, "structure": {"cell": {"a": 5.718, "b": 8.121, "c": 5.782, "beta": 90.16}, "sites": [["Sr", "1a", 0, 0, 0], ["Sr", "1a", 0.4846, 0, 0.507], ["Sr", "1b", 0.4981, 0.5, 0.4436], ["Ca", "1b", 0.9856, 0.5, 0.9306], ["Hf", "2c", 0.4928, 0.2525, 0.9738], ["Hf", "2c", 0.9938, 0.2519, 0.4712], ["O", "1a", 0.5635, 0, 0.9655], ["O", "1a", 0.9202, 0, 0.4485], ["O", "1b", 0.0655, 0.5, 0.5124], ["O", "1b", 0.3994, 0.5, 0.9856], ["O", "2c", 0.2092, 0.2093, 0.757], ["O", "2c", 0.2846, 0.2158, 0.2631], ["O", "2c", 0.7085, 0.2872, 0.6882], ["O", "2c", 0.7877, 0.3009, 0.1794]], "relaxed_in": "r²SCAN", "starting_structure": "a calculated one from the Materials Project"}, "ground_state": {"method": "r²SCAN", "program": "dft", "energy_above_hull_meV_per_atom": 8, "magnetic_order": "none"}, "notes_on_the_results": {"notes": ["By Löwdin's projections, O5's p orbital along the axis of Vzz holds 1.69 electrons, and the two across it 1.66 each on average; O6's p orbital along the axis of Vzz holds 1.66 electrons, and the two across it 1.67 each on average; O7's p orbital along the axis of Vzz holds 1.67 electrons, and the two across it 1.67 each on average. These counts move charge from anions to cations, so they compare only between sites with like neighbours, and to about 0.03 electron. In our tests an imbalance of under 0.2 electron followed the gradient poorly.", "Where the asymmetry is near 1, Vzz's sign and axis say little."]}, "run_times": {"this_property": ["r²SCAN single point with electric field gradients (20 atoms, 150 k-points): 18 s on 16 vCPUs (AMD EPYC).", "r²SCAN single point (20 atoms, 150 k-points): 23 s on 16 vCPUs (AMD EPYC).", "Together these used 11 vCPU-minutes."]}}